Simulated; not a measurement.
{"formula": "KSb5S8", "space_group": "Pc", "property": "the band gap as a Kohn–Sham gap plus an explicit derivative discontinuity", "method": {"name": "the GLLB-SC potential, starting from the crystal as relaxed in r²SCAN+rVV10", "program": "GPAW 26.7.0", "run_in": "GLLB-SC", "in_general": "Kuisma and colleagues' potential (2010) models exact exchange, and jumps when an electron is added. It runs self-consistently on the ground state's structure, in any antiferromagnetic order, without spin–orbit coupling. Against measured gaps (Tran and Blaha's list, 2017), at measured cells, ours err by 0.35 eV without bias for 29 common s–p semiconductors. They average 0.8 eV too high for 19 wide-gap insulators, and 0.9 too low for four copper(I) compounds. GPAW gives the levels and the discontinuity, and our own scripts find the band edges. Any check in JDFTx uses pseudopotentials from an atomic solver of our own, since it can't read GPAW's files."}, "structure": {"cell": {"a": 8.183, "b": 19.437, "c": 12.074, "beta": 131.16}, "sites": [["K", "2a", 0, 0.0507, 0], ["K", "2a", 0.0763, 0.441, 0.2703], ["Sb", "2a", 0.0549, 0.1294, 0.734], ["Sb", "2a", 0.2591, 0.2606, 0.2551], ["Sb", "2a", 0.2812, 0.2274, 0.5612], ["Sb", "2a", 0.4449, 0.3709, 0.0579], ["Sb", "2a", 0.4847, 0.0457, 0.4684], ["Sb", "2a", 0.5005, 0.4574, 0.7193], ["Sb", "2a", 0.6723, 0.1505, 0.2956], ["Sb", "2a", 0.68, 0.214, 0.0029], ["Sb", "2a", 0.8725, 0.2888, 0.8129], ["Sb", "2a", 0.9149, 0.3519, 0.5328], ["S", "2a", 0.0357, 0.1587, 0.2137], ["S", "2a", 0.0596, 0.4011, 0.8543], ["S", "2a", 0.077, 0.1105, 0.5429], ["S", "2a", 0.0961, 0.4606, 0.5517], ["S", "2a", 0.2483, 0.2781, 0.7317], ["S", "2a", 0.2973, 0.2243, 0.0818], ["S", "2a", 0.413, 0.0817, 0.9563], ["S", "2a", 0.4718, 0.4033, 0.2644], ["S", "2a", 0.513, 0.3423, 0.6034], ["S", "2a", 0.5118, 0.0355, 0.2797], ["S", "2a", 0.5509, 0.4927, 0.0547], ["S", "2a", 0.6286, 0.1972, 0.4648], ["S", "2a", 0.6517, 0.1661, 0.8058], ["S", "2a", 0.8562, 0.323, 0.0057], ["S", "2a", 0.8681, 0.0172, 0.6853], ["S", "2a", 0.914, 0.2936, 0.3518]], "relaxed_in": "r²SCAN+rVV10", "starting_structure": "a calculated one from the Materials Project"}, "values": {"band_gap_in_GLLB-SC_in_eV": 2.67, "excess_of_the_least_direct_gap_over_the_band_gap_in_GLLB-SC_in_eV": 0.02}, "notes_on_the_results": {"notes": ["Band gap in GLLB-SC, by GPAW, on the structure that r²SCAN+rVV10 gave: 2.67 eV, indirect, from a point near k = (0.29, 0.01, 0.11) to a point near k = (0.18, 0.01, 0.14). At their nearest, the two edges' k-points lie 0.10 Å⁻¹ apart. The least direct gap is 2.69 eV, at a point near k = (0.23, 0.07, 0.13). Here k is in the reciprocal axes of the conventional cell.", "The Kohn–Sham levels lie 1.86 eV apart, and the derivative discontinuity raises the empty ones by 0.81 eV.", "Band gap in r²SCAN+rVV10 itself, by our DFT code in the ground state: 1.77 eV, indirect, from a point near k = (0.26, 0, 0.16) to a point near k = (0.17, 0.03, 0.15)."]}, "run_times": {"this_calculation": ["GPAW, GLLB-SC ground state and band-edge search (56 atoms, 8 k-points): 8.3 h on 32 vCPUs (AMD EPYC)."]}}